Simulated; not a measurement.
{"formula": "TlAtBr2", "space_group": "R-3m", "property": "refractive index and optical absorption", "method": {"name": "r²SCAN+rVV10 by independent particles, moved to HSE06's gap, without excitons, local fields, phonons or spin–orbit coupling", "program": "dft", "known_error": "In our tests on 54 crystals with direct gaps over 1.2 eV, it missed the refractive index measured below the gap by 3% on average, while Abbe numbers were about a quarter too high, and absorption near the edge was often only half the measured."}, "notes": ["If p, d or f levels of Tl and At form a band edge, spin–orbit coupling mixes them, which can brighten a weak or forbidden transition, though not one that parity forbids.", "The onsets share the error of HSE06's gap. In our tests on ten halides of Tl or Pb, HSE06 without spin–orbit coupling missed the measured gap by 0.3 eV on average, either way.", "In our tests on five halides of Tl or Pb, HSE06's gap with the coupling was 0.4 to 1.0 eV narrower than the measured one.", "Coordinates of k are in the reciprocal axes of the conventional cell.", "The remaining notes are on the crystal's structure and ground state.", "Nearly all the compounds of At from which the hull is built are copies of like elements' compounds, so a missing competing phase is likelier than usual.", "Spin–orbit coupling, left out unless a result names it, is strong in At. In our r²SCAN tests it raised four astatides' formation energies by 0.2 eV per At atom, lowered KAtF₄'s by as much, and narrowed the astatides' gaps by up to 0.9 eV.", "Without spin–orbit coupling, the gap in r²SCAN+rVV10 of a halide of Tl or Pb is typically about 10% too narrow.", "With spin–orbit coupling a gap in r²SCAN+rVV10 is usually too narrow, so it needn't be nearer the real one than the gap without."], "caution": "Some of these results are doubtful; see the notes after them.", "values": {"refractive_index_at_long_wavelengths": 2.07, "electronic_permittivity": 4.29, "refractive_index_at_589_nm": 2.23, "refractive_index_at_589_nm_by_polarisation": {"across c": 1.92, "along c": 2.74}, "birefringence_at_long_wavelengths": 0.65, "birefringence_at_589_nm": 0.825, "abbe_number": null, "onset_of_direct_absorption_at_1_per_μm_eV": 2.6, "onset_above_band_gap_eV": 0.42, "onset_of_direct_absorption_at_10_per_μm_eV": 3.1, "direct_absorption_at_589_nm_per_μm": 0, "efficiency_of_an_ideal_solar_cell_0.5_μm_thick_by_direct_absorption_percent": 8.8}, "structure": {"cell": {"a": 4.795, "c": 27.172}, "sites": [["Tl", "3a", 0, 0, 0], ["At", "3b", 0, 0, 0.5], ["Br", "6c", 0, 0, 0.3974]], "relaxed_in": "r²SCAN+rVV10", "starting_structure": "a guess, made by putting other elements into another crystal's structure, with its cell estimated from like compounds, by learned potentials and a fit to DFT's volumes"}, "ground_state": {"method": "r²SCAN+rVV10", "program": "dft", "energy_above_hull_meV_per_atom": 86, "magnetic_order": "none"}, "notes_on_the_results": {"notes": ["Every transition is moved up by 0.69 eV, which makes the least direct gap 2.54 eV, as in HSE06. The band gap in HSE06 is 2.18 eV, and without phonons nothing is absorbed between the two.", "The transition across r²SCAN+rVV10's least direct gap, at the zone-boundary point k = (0, 0.5, 1), is forbidden or nearly so: its Kane energy 2|p|²/m is under 0.01 eV. The first transition at that point whose mean Kane energy is 1 eV or more lies 1.72 eV higher.", "The polarisations' onsets lie close together: their spread, from where one reaches 1 per μm to where all do, is 0.02 eV.", "Up to 10 eV, the mean ε₂, smoothed by 0.1 eV, has 5 peaks, of which the lowest in energy and the most prominent are 1.8 at 3.2 eV, 7.3 at 4.5 eV, 4.7 at 6.3 eV and 5.1 at 7.2 eV.", "The mean index rises by 0.2227 from 656 to 486 nm, for an Abbe number of 5.5, which doesn't count, since the crystal absorbs at or near those wavelengths.", "Sunlight (AM1.5G) offers 11.0 mA/cm² above the band gap of 2.18 eV, of which a film 500 nm thick on a mirror, with no reflection at its front, absorbs 5.2 by direct transitions. With only the radiative loss of a perfect absorber with that gap, a film's efficiency would be 8.8%. With so indirect a gap a real film also absorbs with a phonon's help, as silicon does, and could be far more efficient.", "Spin–orbit coupling, which is left out, narrows the band gap by 0.53 eV, but hardly changes the least direct one. A solar cell's efficiency could be far from this one.", "The remaining notes are on the crystal's structure and ground state.", "The crystal's relaxation moved far from the starting structure."]}, "run_times": {"this_property": ["HSE06 single point with band energies (4 atoms, 100 k-points, bands at 2 k-points): 29 s on 16 vCPUs (Intel Xeon).", "r²SCAN+rVV10 single point with independent-particle optics, 2 runs (4 atoms, 100 k-points): 17 s (1 k-point for the optics, 10 empty bands) and 2.6 min (31 empty bands, k·p interpolation between the k-points) on 4 vCPUs (Intel Xeon).", "Together these used 19 vCPU-minutes."]}}